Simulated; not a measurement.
{"material": "amorphous Y₂Zn₂O₅ on 4H-SiC", "family": "amorphous insulators on GaN and silicon carbide", "design": {"channel": "4H-SiC", "host": "Y", "guest": "Zn", "share": 0.5, "nitrogen": 0}, "what": "one periodic stack of amorphous Y₂Zn₂O₅ and 4H-SiC(0001), with two interfaces", "formula": "Y24Zn24C120H24O72Si120", "method": "Quenched from the melt with the learned potential PET-MAD, and partly relaxed in r²SCAN with the channel's inner planes held. The barriers use this stack's line-up, HSE06 edges for the channel, and dielectric-dependent PBE0 edges for the vibrating glass. The channel is two mirrored halves, whose backs are capped with hydrogen and face each other across a gap.", "check_against_measurements": {"summary": "Barriers for holes were compared with 18 photoemission values from three groups, mostly of simple oxides on GaN. A change of insulator within one group's values was 0.63 eV off, against 1.03 eV for predicting no change, but among the metal oxides alone it was hardly better than predicting no change. Barriers for electrons failed the same check (1.6 eV off, no better than no change), and oxynitrides, the interface's own dipole and the other properties are unchecked.", "properties": {"barrier for holes": {"bar": "missed, with an error in a change of 0.63 eV, where 0.5 was allowed and predicting no change gives 1.03", "least_change_taken_as_resolved": "0.65 eV"}}, "failed": {"barrier for electrons": "an error in a change of 1.63 eV, against a bar of 0.50 and 1.60 for predicting no change"}}, "known_limit": "Against 12 measured cases on GaN and SiC, ten of this method's conduction edges were within about 0.8 eV, as often high as low. MgO's was about 3 eV too low, and that of an oxide of Al and Ti 1.5 eV too high. So a change in the barrier for electrons between insulators was no better than predicting none.", "caveats": ["By our own rule, a cell is partly crystallised if its cations' strongest Bragg peak is over half a perfect crystal's. Glassy ones have 0.15 to 0.4 of it, and some lie between.", "The hybrid's gaps of these glasses can miss those of real films by about 2 eV either way. Silica's is 9.9 eV against a measured 8.9 (Afanas'ev and Stesmans, 2000), and MgO's barriers on GaN are 2.3 eV for holes and 0.1 for electrons, against a measured 1.2 and 2.8 (Supardan and colleagues, 2019)."], "quench_ps": 14.1, "partly_crystallised": false, "strongest_bragg_peak_of_the_cations": 0.283, "barriers_ev": {"electrons": -1.136, "holes": 2.535}, "r2scan_gap_at_one_k_point_ev": 0.855, "largest_force_left_ev_angstrom": 0.585, "structure_from_learned_potential": {"lattice_angstrom": [[9.228, 5.328, 0.0], [-9.228, 5.328, 0.0], [0.0, 0.0, 46.549]], "sites_fractional": [["Si", 0.9956, 0.5008, 0.5877], ["Si", 0.1687, 0.8365, 0.5875], ["Si", 0.9997, 0.0033, 0.5879], ["Si", 0.1689, 0.3422, 0.5879], ["Si", 0.3375, 0.6725, 0.5889], ["Si", 0.3316, 0.1682, 0.5864], ["Si", 0.4992, 0.5001, 0.5906], ["Si", 0.6642, 0.8346, 0.5895], ["Si", 0.5014, 0.0062, 0.5892], ["Si", 0.663, 0.336, 0.5891], ["Si", 0.836, 0.6702, 0.5888], ["Si", 0.8341, 0.1718, 0.5908], ["C", 0.167, 0.6677, 0.5756], ["C", 0.3338, 0.0021, 0.5743], ["C", 0.1647, 0.1709, 0.5749], ["C", 0.3373, 0.5057, 0.5753], ["C", 0.5011, 0.8381, 0.5754], ["C", 0.4984, 0.336, 0.575], ["C", 0.6664, 0.6675, 0.5763], ["C", 0.8322, 0.0029, 0.5764], ["C", 0.6688, 0.1715, 0.5759], ["C", 0.8308, 0.5021, 0.575], ["C", 0.0015, 0.8372, 0.5748], ["C", 0.999, 0.3358, 0.5751], ["Si", 0.1669, 0.6666, 0.5347], ["Si", 0.3336, 0.0001, 0.5342], ["Si", 0.1659, 0.1673, 0.5344], ["Si", 0.3345, 0.5012, 0.5348], ["Si", 0.5002, 0.8341, 0.5349], ["Si", 0.5001, 0.3343, 0.5346], ["Si", 0.6662, 0.6664, 0.5353], ["Si", 0.8328, 0.0006, 0.5352], ["Si", 0.6673, 0.1675, 0.5352], ["Si", 0.8325, 0.5001, 0.5346], ["Si", 0.0001, 0.834, 0.5344], ["Si", 0.9993, 0.3334, 0.5347], ["C", 0.1667, 0.5, 0.5212], ["C", 0.3333, 0.8333, 0.5212], ["C", 0.1667, 1.0, 0.5212], ["C", 0.3333, 0.3333, 0.5212], ["C", 0.5, 0.6667, 0.5212], ["C", 0.5, 0.1667, 0.5212], ["C", 0.6667, 0.5, 0.5212], ["C", 0.8333, 0.8333, 0.5212], ["C", 0.6667, 1.0, 0.5212], ["C", 0.8333, 0.3333, 0.5212], ["C", 0.0, 0.6667, 0.5212], ["C", 0.0, 0.1667, 0.5212], ["Si", 0.1667, 0.5, 0.4805], ["Si", 0.3333, 0.8333, 0.4805], ["Si", 0.1667, 1.0, 0.4805], ["Si", 0.3333, 0.3333, 0.4805], ["Si", 0.5, 0.6667, 0.4805], ["Si", 0.5, 0.1667, 0.4805], ["Si", 0.6667, 0.5, 0.4805], ["Si", 0.8333, 0.8333, 0.4805], ["Si", 0.6667, 1.0, 0.4805], ["Si", 0.8333, 0.3333, 0.4805], ["Si", 0.0, 0.6667, 0.4805], ["Si", 0.0, 0.1667, 0.4805], ["C", 0.1667, 0.6667, 0.467], ["C", 0.3333, 0.0, 0.467], ["C", 0.1667, 0.1667, 0.467], ["C", 0.3333, 0.5, 0.467], ["C", 0.5, 0.8333, 0.467], ["C", 0.5, 0.3333, 0.467], ["C", 0.6667, 0.6667, 0.467], ["C", 0.8333, 0.0, 0.467], ["C", 0.6667, 0.1667, 0.467], ["C", 0.8333, 0.5, 0.467], ["C", 0.0, 0.8333, 0.467], ["C", 0.0, 0.3333, 0.467], ["Si", 0.1667, 0.6667, 0.4264], ["Si", 0.3333, 0.0, 0.4264], ["Si", 0.1667, 0.1667, 0.4264], ["Si", 0.3333, 0.5, 0.4264], ["Si", 0.5, 0.8333, 0.4264], ["Si", 0.5, 0.3333, 0.4264], ["Si", 0.6667, 0.6667, 0.4264], ["Si", 0.8333, 0.0, 0.4264], ["Si", 0.6667, 0.1667, 0.4264], ["Si", 0.8333, 0.5, 0.4264], ["Si", 0.0, 0.8333, 0.4264], ["Si", 0.0, 0.3333, 0.4264], ["C", 1.0, 0.5, 0.413], ["C", 0.1667, 0.8333, 0.413], ["C", 0.0, 0.0, 0.413], ["C", 0.1667, 0.3333, 0.413], ["C", 0.3333, 0.6667, 0.413], ["C", 0.3333, 0.1667, 0.413], ["C", 0.5, 0.5, 0.413], ["C", 0.6667, 0.8333, 0.413], ["C", 0.5, 1.0, 0.413], ["C", 0.6667, 0.3333, 0.413], ["C", 0.8333, 0.6667, 0.413], ["C", 0.8333, 0.1667, 0.413], ["Si", 1.0, 0.5, 0.3724], ["Si", 0.1667, 0.8333, 0.3724], ["Si", 0.0, 0.0, 0.3724], ["Si", 0.1667, 0.3333, 0.3724], ["Si", 0.3333, 0.6667, 0.3724], ["Si", 0.3333, 0.1667, 0.3724], ["Si", 0.5, 0.5, 0.3724], ["Si", 0.6667, 0.8333, 0.3724], ["Si", 0.5, 1.0, 0.3724], ["Si", 0.6667, 0.3333, 0.3724], ["Si", 0.8333, 0.6667, 0.3724], ["Si", 0.8333, 0.1667, 0.3724], ["C", 0.1667, 0.6667, 0.3588], ["C", 0.3333, 0.0, 0.3588], ["C", 0.1667, 0.1667, 0.3588], ["C", 0.3333, 0.5, 0.3588], ["C", 0.5, 0.8333, 0.3588], ["C", 0.5, 0.3333, 0.3588], ["C", 0.6667, 0.6667, 0.3588], ["C", 0.8333, 0.0, 0.3588], ["C", 0.6667, 0.1667, 0.3588], ["C", 0.8333, 0.5, 0.3588], ["C", 0.0, 0.8333, 0.3588], ["C", 0.0, 0.3333, 0.3588], ["H", 0.1667, 0.6667, 0.3358], ["H", 0.3333, 0.0, 0.3358], ["H", 0.1667, 0.1667, 0.3358], ["H", 0.3333, 0.5, 0.3358], ["H", 0.5, 0.8333, 0.3358], ["H", 0.5, 0.3333, 0.3358], ["H", 0.6667, 0.6667, 0.3358], ["H", 0.8333, 0.0, 0.3358], ["H", 0.6667, 0.1667, 0.3358], ["H", 0.8333, 0.5, 0.3358], ["H", 0.0, 0.8333, 0.3358], ["H", 0.0, 0.3333, 0.3358], ["Si", 0.9996, 0.5038, 0.9985], ["Si", 0.1665, 0.8387, 0.0009], ["Si", 0.9981, 0.004, 0.9994], ["Si", 0.1698, 0.3379, 0.9985], ["Si", 0.3339, 0.6706, 0.0], ["Si", 0.3326, 0.1691, 0.9987], ["Si", 0.5024, 0.5038, 0.9994], ["Si", 0.6665, 0.8374, 0.9987], ["Si", 0.5021, 0.004, 0.9995], ["Si", 0.6693, 0.335, 0.0006], ["Si", 0.8354, 0.6731, 0.9999], ["Si", 0.835, 0.1704, 0.0019], ["C", 0.1657, 0.669, 0.0129], ["C", 0.3353, 0.0046, 0.0131], ["C", 0.1677, 0.1706, 0.0126], ["C", 0.3348, 0.5032, 0.013], ["C", 0.5003, 0.8365, 0.0132], ["C", 0.5003, 0.3351, 0.0127], ["C", 0.6671, 0.6709, 0.013], ["C", 0.8318, 0.0012, 0.0137], ["C", 0.6671, 0.1687, 0.0144], ["C", 0.8351, 0.5036, 0.0132], ["C", 0.0007, 0.8386, 0.014], ["C", 0.0039, 0.3395, 0.0129], ["Si", 0.1661, 0.6666, 0.0538], ["Si", 0.3339, 0.0012, 0.0538], ["Si", 0.167, 0.1675, 0.0535], ["Si", 0.3335, 0.5003, 0.0537], ["Si", 0.5003, 0.834, 0.0538], ["Si", 0.4997, 0.3335, 0.0537], ["Si", 0.6666, 0.6676, 0.0537], ["Si", 0.8327, 0.9994, 0.054], ["Si", 0.6663, 0.1667, 0.0544], ["Si", 0.834, 0.5006, 0.0538], ["Si", 1.0, 0.8344, 0.0541], ["Si", 0.0013, 0.335, 0.0538], ["C", 0.1667, 0.5, 0.0675], ["C", 0.3333, 0.8333, 0.0675], ["C", 0.1667, 1.0, 0.0675], ["C", 0.3333, 0.3333, 0.0675], ["C", 0.5, 0.6667, 0.0675], ["C", 0.5, 0.1667, 0.0675], ["C", 0.6667, 0.5, 0.0675], ["C", 0.8333, 0.8333, 0.0675], ["C", 0.6667, 1.0, 0.0675], ["C", 0.8333, 0.3333, 0.0675], ["C", 0.0, 0.6667, 0.0675], ["C", 0.0, 0.1667, 0.0675], ["Si", 0.1667, 0.5, 0.1082], ["Si", 0.3333, 0.8333, 0.1082], ["Si", 0.1667, 1.0, 0.1082], ["Si", 0.3333, 0.3333, 0.1082], ["Si", 0.5, 0.6667, 0.1082], ["Si", 0.5, 0.1667, 0.1082], ["Si", 0.6667, 0.5, 0.1082], ["Si", 0.8333, 0.8333, 0.1082], ["Si", 0.6667, 1.0, 0.1082], ["Si", 0.8333, 0.3333, 0.1082], ["Si", 0.0, 0.6667, 0.1082], ["Si", 0.0, 0.1667, 0.1082], ["C", 0.1667, 0.6667, 0.1217], ["C", 0.3333, 0.0, 0.1217], ["C", 0.1667, 0.1667, 0.1217], ["C", 0.3333, 0.5, 0.1217], ["C", 0.5, 0.8333, 0.1217], ["C", 0.5, 0.3333, 0.1217], ["C", 0.6667, 0.6667, 0.1217], ["C", 0.8333, 0.0, 0.1217], ["C", 0.6667, 0.1667, 0.1217], ["C", 0.8333, 0.5, 0.1217], ["C", 0.0, 0.8333, 0.1217], ["C", 0.0, 0.3333, 0.1217], ["Si", 0.1667, 0.6667, 0.1623], ["Si", 0.3333, 0.0, 0.1623], ["Si", 0.1667, 0.1667, 0.1623], ["Si", 0.3333, 0.5, 0.1623], ["Si", 0.5, 0.8333, 0.1623], ["Si", 0.5, 0.3333, 0.1623], ["Si", 0.6667, 0.6667, 0.1623], ["Si", 0.8333, 0.0, 0.1623], ["Si", 0.6667, 0.1667, 0.1623], ["Si", 0.8333, 0.5, 0.1623], ["Si", 0.0, 0.8333, 0.1623], ["Si", 0.0, 0.3333, 0.1623], ["C", 1.0, 0.5, 0.1757], ["C", 0.1667, 0.8333, 0.1757], ["C", 0.0, 0.0, 0.1757], ["C", 0.1667, 0.3333, 0.1757], ["C", 0.3333, 0.6667, 0.1757], ["C", 0.3333, 0.1667, 0.1757], ["C", 0.5, 0.5, 0.1757], ["C", 0.6667, 0.8333, 0.1757], ["C", 0.5, 1.0, 0.1757], ["C", 0.6667, 0.3333, 0.1757], ["C", 0.8333, 0.6667, 0.1757], ["C", 0.8333, 0.1667, 0.1757], ["Si", 1.0, 0.5, 0.2164], ["Si", 0.1667, 0.8333, 0.2164], ["Si", 0.0, 0.0, 0.2164], ["Si", 0.1667, 0.3333, 0.2164], ["Si", 0.3333, 0.6667, 0.2164], ["Si", 0.3333, 0.1667, 0.2164], ["Si", 0.5, 0.5, 0.2164], ["Si", 0.6667, 0.8333, 0.2164], ["Si", 0.5, 1.0, 0.2164], ["Si", 0.6667, 0.3333, 0.2164], ["Si", 0.8333, 0.6667, 0.2164], ["Si", 0.8333, 0.1667, 0.2164], ["C", 0.1667, 0.6667, 0.2299], ["C", 0.3333, 0.0, 0.2299], ["C", 0.1667, 0.1667, 0.2299], ["C", 0.3333, 0.5, 0.2299], ["C", 0.5, 0.8333, 0.2299], ["C", 0.5, 0.3333, 0.2299], ["C", 0.6667, 0.6667, 0.2299], ["C", 0.8333, 0.0, 0.2299], ["C", 0.6667, 0.1667, 0.2299], ["C", 0.8333, 0.5, 0.2299], ["C", 0.0, 0.8333, 0.2299], ["C", 0.0, 0.3333, 0.2299], ["H", 0.1667, 0.6667, 0.2529], ["H", 0.3333, 0.0, 0.2529], ["H", 0.1667, 0.1667, 0.2529], ["H", 0.3333, 0.5, 0.2529], ["H", 0.5, 0.8333, 0.2529], ["H", 0.5, 0.3333, 0.2529], ["H", 0.6667, 0.6667, 0.2529], ["H", 0.8333, 0.0, 0.2529], ["H", 0.6667, 0.1667, 0.2529], ["H", 0.8333, 0.5, 0.2529], ["H", 0.0, 0.8333, 0.2529], ["H", 0.0, 0.3333, 0.2529], ["O", 0.2658, 0.2633, 0.8044], ["O", 0.498, 0.0118, 0.6236], ["O", 0.2972, 0.1003, 0.7443], ["Zn", 0.6298, 0.5973, 0.8356], ["Y", 0.7796, 0.5115, 0.9352], ["Zn", 0.2853, 0.4534, 0.8006], ["O", 0.1775, 0.6849, 0.6674], ["O", 0.2078, 0.1391, 0.9053], ["Y", 0.5345, 0.2313, 0.7284], ["O", 0.0078, 0.3667, 0.6747], ["O", 0.1418, 0.2548, 0.7374], ["O", 0.7371, 0.1975, 0.8515], ["Y", 0.8464, 0.4862, 0.7838], ["Y", 0.5904, 0.0552, 0.7833], ["O", 0.1125, 0.4511, 0.7898], ["O", 0.3327, 0.6741, 0.9647], ["O", 0.2312, 0.7314, 0.7343], ["Zn", 0.5859, 0.5691, 0.7565], ["Zn", 0.9347, 0.8949, 0.8424], ["O", 0.3308, 0.1689, 0.9627], ["O", 0.1239, 0.5961, 0.855], ["Zn", 0.1754, 0.1557, 0.7703], ["O", 0.4049, 0.569, 0.9101], ["O", 0.6574, 0.8422, 0.9631], ["Y", 0.3703, 0.8939, 0.6589], ["O", 0.2527, 0.2639, 0.6787], ["O", 0.0007, 0.5066, 0.9616], ["Y", 0.1002, 0.9502, 0.9343], ["Y", 0.797, 0.3346, 0.6566], ["Y", 0.7977, 0.6486, 0.71], ["O", 0.4922, 0.4909, 0.6263], ["O", 0.0012, 0.0036, 0.6244], ["O", 0.8401, 0.1451, 0.7716], ["Zn", 0.0004, 0.3211, 0.9446], ["O", 0.1735, 0.3426, 0.9627], ["O", 0.8402, 0.1755, 0.9674], ["Y", 0.0339, 0.2008, 0.6549], ["Zn", 0.2969, 0.9216, 0.7475], ["Y", 0.3262, 0.5974, 0.8691], ["O", 0.8454, 0.1843, 0.6261], ["O", 0.6752, 0.3317, 0.9655], ["O", 0.9947, 0.0069, 0.9647], ["Y", 0.3464, 0.3519, 0.9301], ["Zn", 0.8253, 0.829, 0.6432], ["Y", 0.958, 0.3384, 0.8699], ["O", 0.5382, 0.091, 0.9069], ["O", 0.1677, 0.8422, 0.9658], ["O", 0.3223, 0.1632, 0.6212], ["O", 0.4209, 0.0604, 0.8093], ["Zn", 0.0151, 0.3194, 0.7566], ["O", 0.5985, 0.2529, 0.6832], ["O", 0.6521, 0.3396, 0.6241], ["O", 0.982, 0.9823, 0.7799], ["Zn", 0.7642, 0.7991, 0.8993], ["Zn", 0.3819, 0.9147, 0.8948], ["O", 0.3725, 0.8105, 0.7861], ["O", 0.93, 0.0158, 0.6842], ["Y", 0.4794, 0.2821, 0.8091], ["O", 0.5284, 0.4392, 0.7225], ["O", 0.003, 0.833, 0.7244], ["O", 0.691, 0.8194, 0.7325], ["O", 0.694, 0.4794, 0.8198], ["Zn", 0.73, 0.9072, 0.6928], ["Zn", 0.5033, 0.1797, 0.9441], ["O", 0.7067, 0.7164, 0.6758], ["Y", 0.1319, 0.0553, 0.708], ["Zn", 0.9823, 0.8068, 0.7659], ["Zn", 0.1586, 0.5209, 0.643], ["Y", 0.4537, 0.7617, 0.7293], ["O", 0.1947, 0.7872, 0.9091], ["O", 0.6587, 0.825, 0.6246], ["O", 0.5592, 0.3674, 0.9165], ["O", 0.4363, 0.5985, 0.7678], ["O", 0.7815, 0.6177, 0.7595], ["Zn", 0.1666, 0.9994, 0.6415], ["Zn", 0.8253, 0.9675, 0.7553], ["O", 0.4198, 0.8498, 0.8579], ["Zn", 0.1809, 0.6887, 0.9462], ["O", 0.7438, 0.7744, 0.855], ["O", 0.8392, 0.6769, 0.9655], ["O", 0.1711, 0.8384, 0.623], ["Y", 0.6941, 0.0404, 0.9347], ["O", 0.6577, 0.8887, 0.8999], ["O", 0.27, 0.0177, 0.6763], ["O", 0.1104, 0.9011, 0.8492], ["O", 0.5112, 0.0076, 0.7391], ["O", 0.4342, 0.2679, 0.8544], ["O", 0.5126, 0.0159, 0.9643], ["O", 0.9078, 0.763, 0.9092], ["O", 0.3412, 0.5741, 0.699], ["Y", 0.0831, 0.5493, 0.7052], ["O", 0.5, 0.5056, 0.9642], ["O", 0.8545, 0.683, 0.6239], ["O", 0.6325, 0.2829, 0.7724], ["O", 0.9836, 0.4986, 0.6231], ["O", 0.1785, 0.3657, 0.8682], ["Y", 0.4533, 0.2926, 0.6554], ["O", 0.3446, 0.677, 0.6246], ["Zn", 0.4966, 0.6748, 0.9444], ["Y", 0.6696, 0.9685, 0.8558], ["Y", 0.2004, 0.1802, 0.86], ["Zn", 0.0032, 0.6689, 0.6471], ["O", 0.6677, 0.9257, 0.8087], ["Y", 0.4934, 0.657, 0.6573], ["Zn", 0.1752, 0.6368, 0.7727], ["O", 0.8469, 0.4696, 0.8891], ["O", 0.8916, 0.2327, 0.9105], ["Zn", 0.3177, 0.395, 0.7138], ["O", 0.4424, 0.5852, 0.8295], ["O", 0.8867, 0.55, 0.6819], ["O", 0.9465, 0.4532, 0.7441], ["Y", 0.6157, 0.2852, 0.8781], ["Y", 0.2603, 0.8473, 0.8235], ["O", 0.948, 0.0861, 0.8447], ["Zn", 0.5003, 0.7396, 0.8003], ["Y", 0.0161, 0.6911, 0.8776], ["O", 0.1729, 0.3593, 0.6228], ["O", 0.0606, 0.7184, 0.7914], ["Zn", 0.8978, 0.0858, 0.806], ["O", 0.532, 0.8573, 0.6832]]}, "structure_after_r2scan": {"lattice_angstrom": [[9.228, 5.328, 0.0], [-9.228, 5.328, 0.0], [0.0, 0.0, 46.549]], "sites_fractional": [["Si", 0.9926, 0.4939, 0.5878], ["Si", 0.1667, 0.8304, 0.5879], ["Si", 0.9992, 0.998, 0.588], ["Si", 0.1669, 0.3361, 0.5883], ["Si", 0.3362, 0.6688, 0.5885], ["Si", 0.3304, 0.1629, 0.5871], ["Si", 0.4975, 0.4953, 0.59], ["Si", 0.6636, 0.8296, 0.5901], ["Si", 0.5002, 0.0012, 0.5898], ["Si", 0.6615, 0.3322, 0.5891], ["Si", 0.8348, 0.6669, 0.5895], ["Si", 0.8326, 0.1648, 0.5899], ["C", 0.1646, 0.6623, 0.5757], ["C", 0.3325, 0.9975, 0.5748], ["C", 0.1645, 0.1668, 0.5753], ["C", 0.3347, 0.5011, 0.5756], ["C", 0.501, 0.8346, 0.5757], ["C", 0.4965, 0.3311, 0.5751], ["C", 0.6655, 0.6636, 0.5766], ["C", 0.8311, 0.9971, 0.5763], ["C", 0.6671, 0.1674, 0.5761], ["C", 0.8294, 0.4989, 0.5754], ["C", 0.0004, 0.8325, 0.5751], ["C", 0.9981, 0.3308, 0.5751], ["Si", 0.1664, 0.6658, 0.5347], ["Si", 0.3334, 0.9994, 0.5345], ["Si", 0.166, 0.1668, 0.5345], ["Si", 0.3339, 0.5004, 0.5348], ["Si", 0.5004, 0.8337, 0.535], ["Si", 0.4996, 0.3332, 0.5346], ["Si", 0.6663, 0.6658, 0.5353], ["Si", 0.8325, 0.9993, 0.5351], ["Si", 0.6669, 0.1668, 0.5352], ["Si", 0.8322, 0.4997, 0.5347], ["Si", 0.9999, 0.8331, 0.5346], ["Si", 0.9994, 0.3326, 0.5346], ["C", 0.1667, 0.5, 0.5212], ["C", 0.3333, 0.8333, 0.5212], ["C", 0.1667, 1.0, 0.5212], ["C", 0.3333, 0.3333, 0.5212], ["C", 0.5, 0.6667, 0.5212], ["C", 0.5, 0.1667, 0.5212], ["C", 0.6667, 0.5, 0.5212], ["C", 0.8333, 0.8333, 0.5212], ["C", 0.6667, 1.0, 0.5212], ["C", 0.8333, 0.3333, 0.5212], ["C", 0.0, 0.6667, 0.5212], ["C", 0.0, 0.1667, 0.5212], ["Si", 0.1667, 0.5, 0.4805], ["Si", 0.3333, 0.8333, 0.4805], ["Si", 0.1667, 1.0, 0.4805], ["Si", 0.3333, 0.3333, 0.4805], ["Si", 0.5, 0.6667, 0.4805], ["Si", 0.5, 0.1667, 0.4805], ["Si", 0.6667, 0.5, 0.4805], ["Si", 0.8333, 0.8333, 0.4805], ["Si", 0.6667, 1.0, 0.4805], ["Si", 0.8333, 0.3333, 0.4805], ["Si", 0.0, 0.6667, 0.4805], ["Si", 0.0, 0.1667, 0.4805], ["C", 0.1667, 0.6667, 0.467], ["C", 0.3333, 0.0, 0.467], ["C", 0.1667, 0.1667, 0.467], ["C", 0.3333, 0.5, 0.467], ["C", 0.5, 0.8333, 0.467], ["C", 0.5, 0.3333, 0.467], ["C", 0.6667, 0.6667, 0.467], ["C", 0.8333, 0.0, 0.467], ["C", 0.6667, 0.1667, 0.467], ["C", 0.8333, 0.5, 0.467], ["C", 0.0, 0.8333, 0.467], ["C", 0.0, 0.3333, 0.467], ["Si", 0.1667, 0.6667, 0.4264], ["Si", 0.3333, 0.0, 0.4264], ["Si", 0.1667, 0.1667, 0.4264], ["Si", 0.3333, 0.5, 0.4264], ["Si", 0.5, 0.8333, 0.4264], ["Si", 0.5, 0.3333, 0.4264], ["Si", 0.6667, 0.6667, 0.4264], ["Si", 0.8333, 0.0, 0.4264], ["Si", 0.6667, 0.1667, 0.4264], ["Si", 0.8333, 0.5, 0.4264], ["Si", 0.0, 0.8333, 0.4264], ["Si", 0.0, 0.3333, 0.4264], ["C", 1.0, 0.5, 0.413], ["C", 0.1667, 0.8333, 0.413], ["C", 0.0, 0.0, 0.413], ["C", 0.1667, 0.3333, 0.413], ["C", 0.3333, 0.6667, 0.413], ["C", 0.3333, 0.1667, 0.413], ["C", 0.5, 0.5, 0.413], ["C", 0.6667, 0.8333, 0.413], ["C", 0.5, 1.0, 0.413], ["C", 0.6667, 0.3333, 0.413], ["C", 0.8333, 0.6667, 0.413], ["C", 0.8333, 0.1667, 0.413], ["Si", 1.0, 0.5, 0.3724], ["Si", 0.1667, 0.8333, 0.3724], ["Si", 0.0, 0.0, 0.3724], ["Si", 0.1667, 0.3333, 0.3724], ["Si", 0.3333, 0.6667, 0.3724], ["Si", 0.3333, 0.1667, 0.3724], ["Si", 0.5, 0.5, 0.3724], ["Si", 0.6667, 0.8333, 0.3724], ["Si", 0.5, 1.0, 0.3724], ["Si", 0.6667, 0.3333, 0.3724], ["Si", 0.8333, 0.6667, 0.3724], ["Si", 0.8333, 0.1667, 0.3724], ["C", 0.1667, 0.6667, 0.3588], ["C", 0.3333, 0.0, 0.3588], ["C", 0.1667, 0.1667, 0.3588], ["C", 0.3333, 0.5, 0.3588], ["C", 0.5, 0.8333, 0.3588], ["C", 0.5, 0.3333, 0.3588], ["C", 0.6667, 0.6667, 0.3588], ["C", 0.8333, 0.0, 0.3588], ["C", 0.6667, 0.1667, 0.3588], ["C", 0.8333, 0.5, 0.3588], ["C", 0.0, 0.8333, 0.3588], ["C", 0.0, 0.3333, 0.3588], ["H", 0.1667, 0.6667, 0.3358], ["H", 0.3333, 0.0, 0.3358], ["H", 0.1667, 0.1667, 0.3358], ["H", 0.3333, 0.5, 0.3358], ["H", 0.5, 0.8333, 0.3358], ["H", 0.5, 0.3333, 0.3358], ["H", 0.6667, 0.6667, 0.3358], ["H", 0.8333, 0.0, 0.3358], ["H", 0.6667, 0.1667, 0.3358], ["H", 0.8333, 0.5, 0.3358], ["H", 0.0, 0.8333, 0.3358], ["H", 0.0, 0.3333, 0.3358], ["Si", 0.9984, 0.4996, 0.9987], ["Si", 0.1673, 0.8352, 0.0009], ["Si", 0.9977, 0.0009, 0.9997], ["Si", 0.1685, 0.3338, 0.9988], ["Si", 0.3334, 0.6669, 0.9999], ["Si", 0.3327, 0.1655, 0.9994], ["Si", 0.5014, 0.4983, 0.9993], ["Si", 0.6651, 0.8323, 0.9986], ["Si", 0.5023, 0.0005, 0.9996], ["Si", 0.6679, 0.3314, 0.0009], ["Si", 0.8358, 0.6692, 0.9996], ["Si", 0.8322, 0.1654, 0.0017], ["C", 0.1654, 0.6656, 0.0128], ["C", 0.3353, 0.001, 0.0131], ["C", 0.1671, 0.1675, 0.0128], ["C", 0.3345, 0.5, 0.0128], ["C", 0.4998, 0.833, 0.013], ["C", 0.4999, 0.332, 0.0131], ["C", 0.6669, 0.6668, 0.0125], ["C", 0.8307, 0.9975, 0.0136], ["C", 0.6664, 0.1657, 0.0145], ["C", 0.8343, 0.5005, 0.0131], ["C", 0.0008, 0.8353, 0.0137], ["C", 0.0019, 0.3349, 0.0127], ["Si", 0.166, 0.6659, 0.0538], ["Si", 0.3339, 0.0005, 0.0539], ["Si", 0.1669, 0.1669, 0.0536], ["Si", 0.3335, 0.4998, 0.0536], ["Si", 0.5002, 0.8334, 0.0537], ["Si", 0.4997, 0.333, 0.0538], ["Si", 0.6666, 0.6669, 0.0535], ["Si", 0.8323, 0.9987, 0.054], ["Si", 0.6661, 0.1661, 0.0544], ["Si", 0.8339, 0.5001, 0.0538], ["Si", 0.9999, 0.8337, 0.054], ["Si", 0.0008, 0.3341, 0.0537], ["C", 0.1667, 0.5, 0.0675], ["C", 0.3333, 0.8333, 0.0675], ["C", 0.1667, 1.0, 0.0675], ["C", 0.3333, 0.3333, 0.0675], ["C", 0.5, 0.6667, 0.0675], ["C", 0.5, 0.1667, 0.0675], ["C", 0.6667, 0.5, 0.0675], ["C", 0.8333, 0.8333, 0.0675], ["C", 0.6667, 1.0, 0.0675], ["C", 0.8333, 0.3333, 0.0675], ["C", 0.0, 0.6667, 0.0675], ["C", 0.0, 0.1667, 0.0675], ["Si", 0.1667, 0.5, 0.1082], ["Si", 0.3333, 0.8333, 0.1082], ["Si", 0.1667, 1.0, 0.1082], ["Si", 0.3333, 0.3333, 0.1082], ["Si", 0.5, 0.6667, 0.1082], ["Si", 0.5, 0.1667, 0.1082], ["Si", 0.6667, 0.5, 0.1082], ["Si", 0.8333, 0.8333, 0.1082], ["Si", 0.6667, 1.0, 0.1082], ["Si", 0.8333, 0.3333, 0.1082], ["Si", 0.0, 0.6667, 0.1082], ["Si", 0.0, 0.1667, 0.1082], ["C", 0.1667, 0.6667, 0.1217], ["C", 0.3333, 0.0, 0.1217], ["C", 0.1667, 0.1667, 0.1217], ["C", 0.3333, 0.5, 0.1217], ["C", 0.5, 0.8333, 0.1217], ["C", 0.5, 0.3333, 0.1217], ["C", 0.6667, 0.6667, 0.1217], ["C", 0.8333, 0.0, 0.1217], ["C", 0.6667, 0.1667, 0.1217], ["C", 0.8333, 0.5, 0.1217], ["C", 0.0, 0.8333, 0.1217], ["C", 0.0, 0.3333, 0.1217], ["Si", 0.1667, 0.6667, 0.1623], ["Si", 0.3333, 0.0, 0.1623], ["Si", 0.1667, 0.1667, 0.1623], ["Si", 0.3333, 0.5, 0.1623], ["Si", 0.5, 0.8333, 0.1623], ["Si", 0.5, 0.3333, 0.1623], ["Si", 0.6667, 0.6667, 0.1623], ["Si", 0.8333, 0.0, 0.1623], ["Si", 0.6667, 0.1667, 0.1623], ["Si", 0.8333, 0.5, 0.1623], ["Si", 0.0, 0.8333, 0.1623], ["Si", 0.0, 0.3333, 0.1623], ["C", 1.0, 0.5, 0.1757], ["C", 0.1667, 0.8333, 0.1757], ["C", 0.0, 0.0, 0.1757], ["C", 0.1667, 0.3333, 0.1757], ["C", 0.3333, 0.6667, 0.1757], ["C", 0.3333, 0.1667, 0.1757], ["C", 0.5, 0.5, 0.1757], ["C", 0.6667, 0.8333, 0.1757], ["C", 0.5, 1.0, 0.1757], ["C", 0.6667, 0.3333, 0.1757], ["C", 0.8333, 0.6667, 0.1757], ["C", 0.8333, 0.1667, 0.1757], ["Si", 1.0, 0.5, 0.2164], ["Si", 0.1667, 0.8333, 0.2164], ["Si", 0.0, 0.0, 0.2164], ["Si", 0.1667, 0.3333, 0.2164], ["Si", 0.3333, 0.6667, 0.2164], ["Si", 0.3333, 0.1667, 0.2164], ["Si", 0.5, 0.5, 0.2164], ["Si", 0.6667, 0.8333, 0.2164], ["Si", 0.5, 1.0, 0.2164], ["Si", 0.6667, 0.3333, 0.2164], ["Si", 0.8333, 0.6667, 0.2164], ["Si", 0.8333, 0.1667, 0.2164], ["C", 0.1667, 0.6667, 0.2299], ["C", 0.3333, 0.0, 0.2299], ["C", 0.1667, 0.1667, 0.2299], ["C", 0.3333, 0.5, 0.2299], ["C", 0.5, 0.8333, 0.2299], ["C", 0.5, 0.3333, 0.2299], ["C", 0.6667, 0.6667, 0.2299], ["C", 0.8333, 0.0, 0.2299], ["C", 0.6667, 0.1667, 0.2299], ["C", 0.8333, 0.5, 0.2299], ["C", 0.0, 0.8333, 0.2299], ["C", 0.0, 0.3333, 0.2299], ["H", 0.1667, 0.6667, 0.2529], ["H", 0.3333, 0.0, 0.2529], ["H", 0.1667, 0.1667, 0.2529], ["H", 0.3333, 0.5, 0.2529], ["H", 0.5, 0.8333, 0.2529], ["H", 0.5, 0.3333, 0.2529], ["H", 0.6667, 0.6667, 0.2529], ["H", 0.8333, 0.0, 0.2529], ["H", 0.6667, 0.1667, 0.2529], ["H", 0.8333, 0.5, 0.2529], ["H", 0.0, 0.8333, 0.2529], ["H", 0.0, 0.3333, 0.2529], ["O", 0.2386, 0.2015, 0.804], ["O", 0.4967, 0.0037, 0.6245], ["O", 0.2591, 0.042, 0.7439], ["Zn", 0.6252, 0.5601, 0.8331], ["Y", 0.7704, 0.4987, 0.9349], ["Zn", 0.2665, 0.3954, 0.8003], ["O", 0.1628, 0.6541, 0.6675], ["O", 0.1873, 0.1091, 0.9066], ["Y", 0.4928, 0.1707, 0.7257], ["O", 0.9662, 0.3092, 0.6793], ["O", 0.115, 0.1983, 0.737], ["O", 0.7379, 0.1736, 0.8495], ["Y", 0.8079, 0.4241, 0.7833], ["Y", 0.5621, 0.9993, 0.7799], ["O", 0.073, 0.3633, 0.7937], ["O", 0.3313, 0.6672, 0.9644], ["O", 0.203, 0.6714, 0.735], ["Zn", 0.5503, 0.5035, 0.7553], ["Zn", 0.9322, 0.8731, 0.8269], ["O", 0.3325, 0.1643, 0.9635], ["O", 0.1199, 0.5752, 0.8553], ["Zn", 0.1409, 0.0917, 0.7706], ["O", 0.4013, 0.5491, 0.9097], ["O", 0.6534, 0.831, 0.9627], ["Y", 0.3597, 0.8707, 0.6581], ["O", 0.2302, 0.2162, 0.678], ["O", 0.9981, 0.4993, 0.9617], ["Y", 0.0746, 0.9185, 0.9355], ["Y", 0.7755, 0.2927, 0.6556], ["Y", 0.7695, 0.5981, 0.7093], ["O", 0.4875, 0.4817, 0.6258], ["O", 0.0029, 0.9962, 0.6242], ["O", 0.8176, 0.1065, 0.7741], ["Zn", 0.9952, 0.3137, 0.9456], ["O", 0.1712, 0.3359, 0.9629], ["O", 0.8321, 0.1657, 0.9669], ["Y", 0.0226, 0.1782, 0.6545], ["Zn", 0.25, 0.8606, 0.7419], ["Y", 0.3202, 0.5621, 0.8683], ["O", 0.8419, 0.169, 0.6253], ["O", 0.6712, 0.3267, 0.9658], ["O", 0.9929, 0.0025, 0.965], ["Y", 0.334, 0.3271, 0.9311], ["Zn", 0.821, 0.8216, 0.646], ["Y", 0.9506, 0.3219, 0.8708], ["O", 0.5322, 0.0614, 0.9058], ["O", 0.1697, 0.8361, 0.9656], ["O", 0.3217, 0.1549, 0.6223], ["O", 0.4117, 0.0036, 0.8098], ["Zn", 0.9865, 0.2605, 0.7527], ["O", 0.5735, 0.2118, 0.6816], ["O", 0.6479, 0.3337, 0.6243], ["O", 0.9577, 0.9106, 0.7843], ["Zn", 0.7645, 0.7764, 0.892], ["Zn", 0.3749, 0.8843, 0.8933], ["O", 0.3288, 0.7318, 0.7874], ["O", 0.9042, 0.9707, 0.6807], ["Y", 0.4501, 0.2187, 0.8098], ["O", 0.5017, 0.3878, 0.7197], ["O", 0.9763, 0.7813, 0.7245], ["O", 0.6641, 0.7947, 0.7375], ["O", 0.6631, 0.4175, 0.8195], ["Zn", 0.7136, 0.8712, 0.698], ["Zn", 0.5006, 0.1654, 0.9444], ["O", 0.6858, 0.6826, 0.6781], ["Y", 0.0983, 0.0064, 0.707], ["Zn", 0.9542, 0.7418, 0.7655], ["Zn", 0.158, 0.511, 0.6408], ["Y", 0.4261, 0.7106, 0.728], ["O", 0.1836, 0.7649, 0.9079], ["O", 0.6575, 0.8158, 0.6254], ["O", 0.5476, 0.3392, 0.9158], ["O", 0.3998, 0.5293, 0.7668], ["O", 0.7478, 0.5589, 0.7584], ["Zn", 0.1668, 0.9891, 0.6421], ["Zn", 0.7781, 0.8979, 0.7704], ["O", 0.4158, 0.8111, 0.8574], ["Zn", 0.1771, 0.6785, 0.946], ["O", 0.7539, 0.7413, 0.8493], ["O", 0.8445, 0.6716, 0.9648], ["O", 0.1676, 0.826, 0.6235], ["Y", 0.6934, 0.0218, 0.934], ["O", 0.6794, 0.8867, 0.8956], ["O", 0.2392, 0.9654, 0.6789], ["O", 0.0948, 0.8686, 0.8461], ["O", 0.4671, 0.949, 0.7374], ["O", 0.4083, 0.2092, 0.8549], ["O", 0.5151, 0.0094, 0.9642], ["O", 0.8934, 0.7338, 0.9087], ["O", 0.3244, 0.5296, 0.6963], ["Y", 0.0545, 0.5081, 0.7035], ["O", 0.4986, 0.4934, 0.9638], ["O", 0.8507, 0.6779, 0.6251], ["O", 0.5966, 0.2257, 0.7695], ["O", 0.9762, 0.4808, 0.6233], ["O", 0.1648, 0.3317, 0.8675], ["Y", 0.4562, 0.2931, 0.6547], ["O", 0.343, 0.6733, 0.6244], ["Zn", 0.4904, 0.6567, 0.9448], ["Y", 0.6702, 0.942, 0.8512], ["Y", 0.1764, 0.1342, 0.8615], ["Zn", 0.99, 0.6459, 0.6468], ["O", 0.6396, 0.8627, 0.8039], ["Y", 0.4882, 0.644, 0.6562], ["Zn", 0.1327, 0.5642, 0.7731], ["O", 0.835, 0.4484, 0.8879], ["O", 0.8896, 0.2225, 0.9112], ["Zn", 0.29, 0.3476, 0.7119], ["O", 0.4273, 0.5301, 0.8286], ["O", 0.865, 0.5098, 0.6812], ["O", 0.9436, 0.4141, 0.7464], ["Y", 0.6039, 0.2544, 0.8779], ["Y", 0.2397, 0.7907, 0.8242], ["O", 0.9344, 0.0548, 0.841], ["Zn", 0.4693, 0.6775, 0.799], ["Y", 0.0029, 0.6723, 0.8763], ["O", 0.1675, 0.3474, 0.6239], ["O", 0.0198, 0.6465, 0.7921], ["Zn", 0.9351, 0.1563, 0.8083], ["O", 0.5142, 0.8265, 0.6847]]}, "definitions": "The barrier for holes is the channel's valence edge less the insulator's, and that for electrons is the insulator's conduction edge less the channel's. By our own rule, the glass's valence edge passes over one filled level for every 20 anions, which in oxides usually puts it 0.2 to 0.7 eV under the highest, and with nitrogen can put it further. Its conduction edge passes over up to as many empty levels that are spread over fewer than ten atoms.", "run_times": ["r²SCAN and HSE06 on the channel's crystal (8 atoms): 8 s on 16 vCPUs (Intel Xeon).", "melt, quench and vibrations of the glass with PET-MAD, 6 runs (117 atoms): 1,657 to 2,624 s each on 4 vCPUs (AMD EPYC).", "r²SCAN relaxation of the glass in the DFT code, 6 runs (117 atoms): 136 to 1,255 s each on 16 vCPUs (AMD EPYC, Intel Xeon).", "levels of the glass in the DFT code, once with HSE06 and twice with dielectric-dependent PBE0, 6 runs (117 atoms): 314 to 1,320 s each on 16 vCPUs (AMD EPYC, Intel Xeon).", "melt and quench of the insulator on the channel with PET-MAD, 10 runs (288 atoms): 622 to 1,506 s each on 16 vCPUs (AMD EPYC, Intel Xeon).", "r²SCAN relaxation of the stack in the DFT code, 10 runs (384 atoms): 258 to 739 s each on 16 vCPUs (AMD EPYC, Intel Xeon)."]}